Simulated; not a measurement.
{"formula": "V12Zn3Ge", "space_group": "Pmmm", "property": "relaxed structure and formation energy", "method": {"name": "r²SCAN", "program": "dft", "known_error": "On magnetic metals in our tests, it missed measured formation enthalpies by 0.08 eV per atom and volumes by 2% on average. Its competing phases and elements may have used any of our builds. Put on one zero, their energies agreed within 0.13 meV per atom in nine of ten, but about one magnetic run in fifty ended in another state."}, "notes": ["A learned potential took the relaxation's first steps, and DFT finished it. No distortion of lower symmetry was looked for, except any that an order of spins or orbitals brings, so the crystal may be unstable against one.", "In our tests the cohesive energies of 22 transition metals missed by 0.4 eV per atom on average, and a compound carries its elements' errors in proportion.", "The states at the Fermi level are averaged over about 0.1 eV.", "A label such as V1 counts that element's sites, in the structure's order.", "The formation energy is relative to bcc V, hcp Zn and diamond Ge.", "Our list of phases has no other structure of this formula, so none was compared.", "r²SCAN can give a metal moments that are too large, or that the real one lacks, and can choose the wrong order."], "caution": "Some of these results are doubtful; see the notes after them.", "values": {"formation_energy_eV_per_atom": -0.108, "energy_above_hull_meV_per_atom": 36, "cohesive_energy_eV_per_atom": 4.13, "band_gap_eV": 0.0, "states_at_fermi_level_per_eV_per_atom": 0.91, "unenhanced_sommerfeld_coefficient_mJ_per_K2_per_mol_of_atoms": 2.15, "density_g_per_cm3": 6.65, "volume_Å3_per_atom": 13.74, "magnetic_order": "antiferromagnetic", "kind_of_order_is_decided_in_this_method": true, "net_moment_μB_per_formula_unit": 0.0, "dimensions_of_bonding": 3, "is_polar": false, "nearest_neighbours_Å": {"V–V": 2.37, "V–Zn": 2.67, "V–Ge": 2.68}, "neighbours": {"V1 and V3": "10 V (2 at 2.37 to 2.42 and 8 at 2.93 to 2.94 Å) and 4 Zn at 2.67 to 2.69 Å", "V2 and V4": "10 V (2 at 2.39 to 2.43 and 8 at 2.92 to 2.94 Å), 2 Zn at 2.67 Å and 2 Ge at 2.68 to 2.69 Å", "V5": "10 V (2 at 2.39 to 2.40 and 8 at 2.92 to 2.94 Å), 1 Ge at 2.68 Å and 3 Zn at 2.68 Å", "Zn1 and Zn2": "12 V at 2.67 to 2.69 Å [icosahedron]", "Ge": "12 V (8 at 2.68 and 4 at 2.69 Å) [icosahedron]"}, "lowest_mixture_of_other_formulas": [{"formula": "V7Ge", "space_group": "Pm-3", "share_of_atoms": 0.5, "formation_energy_eV_per_atom": -0.205, "structure_is_by_analogy": true}, {"formula": "V2Zn3", "space_group": "I4/mmm", "share_of_atoms": 0.312, "formation_energy_eV_per_atom": -0.134, "structure_is_from": "Alexandria"}, {"formula": "V", "share_of_atoms": 0.188}], "energy_above_that_mixture_meV_per_atom": 36}, "structure": {"cell": {"a": 4.79, "b": 4.789, "c": 9.586}, "sites": [["V", "2m", 0, 0.2522, 0], ["V", "2n", 0, 0.2506, 0.5], ["V", "2s", 0.5, 0, 0.1243], ["V", "2s", 0.5, 0, 0.3732], ["V", "4x", 0.2501, 0.5, 0.2504], ["Zn", "1f", 0.5, 0.5, 0], ["Zn", "2q", 0, 0, 0.2506], ["Ge", "1h", 0.5, 0.5, 0.5]], "relaxed_in": "r²SCAN", "before_relaxation": {"source": "a calculated one from the Alexandria database", "space_group": "Pmmm", "cell": {"a": 4.761, "b": 4.773, "c": 9.522}, "sites": [["V", "2m", 0, 0.2503, 0], ["V", "2n", 0, 0.2505, 0.5], ["V", "2s", 0.5, 0, 0.1207], ["V", "2s", 0.5, 0, 0.3723], ["V", "4x", 0.2495, 0.5, 0.2521], ["Zn", "1f", 0.5, 0.5, 0], ["Zn", "2q", 0, 0, 0.2502], ["Ge", "1h", 0.5, 0.5, 0.5]]}}, "notes_on_the_results": {"notes": ["The hull is built from a list of measured and predicted phases of these elements, in the same method. Most of those were relaxed by a learned potential and then loosely by DFT, which in a few left the potential's cell as it was. Where a further search of such a phase's structure and magnetic order ended lower and lowers the hull, that result counts.", "In its magnetic order, a distortion strains the crystal by up to 0.7% and shifts atoms by up to 0.07 Å, which is averaged out in the structure that is given."]}, "run_times": {"relaxation_and_ground_state": ["The learned potential PET-OMat, first guess at the structure, which DFT may not use (16 atoms): 12 s on 4 vCPUs (AMD EPYC).", "r²SCAN single point, 3 runs (16 atoms): from 16 s to 29 s (both of those: 48 k-points, spin-polarised) on 4 vCPUs (AMD EPYC), summing to 65 s.", "r²SCAN single point, 49 runs (spin-polarised): from 13 s (16 atoms, 216 k-points, light settings) to 1.8 min (16 atoms, 448 k-points) on 16 vCPUs, summing to 30 min.", "r²SCAN relaxation, 5 runs (spin-polarised): from 34 s (16 atoms, 180 k-points, 6 steps) to 2.4 min (16 atoms, 180 k-points, 9 steps) on 16 vCPUs (AMD EPYC), summing to 7.0 min.", "r²SCAN single point, 3 runs (16 atoms, 216 k-points, spin-polarised, light settings): 3.2 to 3.4 min each on 16 vCPUs (AMD EPYC), summing to 10 min.", "r²SCAN single point with band energies (16 atoms, 448 k-points, bands at 499 k-points, spin-polarised): 2.9 min on 16 vCPUs (AMD EPYC).", "Together these used 13 vCPU-hours."]}}